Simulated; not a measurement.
{"formula": "LiMn2(PO4)2·2H2O", "space_group": "P1", "property": "Bader charges", "method": {"name": "r²SCAN+U (U = 1.7 eV on Mn), with Bader's analysis of the density", "program": "our DFT code", "known_error": "In our tests on over 100 crystals, our DFT code's and VASP's mean charges of an element differed by 0.01 e in the median, and by about 0.3 e at most, in perchlorates, where our DFT code's match a calculation with all the electrons."}, "notes": ["Sites are numbered by element in the order of the structure's list, and are given only where an element's atoms differ by 0.05 e or more.", "A Bader charge is not an oxidation state: in a salt it's usually smaller, and in an alloy it also counts how the atoms share the space.", "Our own script averages the atoms' charges, and gives any maximum of the density on a bond between two like atoms of a non-metal or metalloid to those atoms.", "The remaining notes are on the crystal's structure and ground state.", "In our tests on oxides of divalent Mn or Ni, the gap in r²SCAN with a U was mostly too narrow, by up to 1.8 eV.", "r²SCAN+U can choose the wrong magnetic order, or give one to a crystal that really has none."], "values": {"mean_charges_e": {"Li": 0.9, "Mn": 1.77, "H": 0.65, "P": 3.87, "O": -1.48}, "charges_of_unlike_sites_e": {"Mn1": 1.62, "Mn2": 1.92, "O1": -1.3, "O2": -1.51, "O3": -1.46, "O4": -1.58, "O5": -1.58, "O6": -1.55, "O7": -1.46, "O8": -1.58, "O9": -1.46, "O10": -1.3}, "mean_basin_volumes_Å3": {"Li": 3.2, "Mn": 9.2, "H": 1.6, "P": 2.8, "O": 15.5}}, "structure": {"cell": {"a": 5.01, "b": 5.445, "c": 7.58, "alpha": 104.21, "beta": 104.46, "gamma": 98.65}, "sites": [["Li", "1a", 0.0006, 0.0072, 0.0023], ["Mn", "1a", 0.4184, 0.6218, 0.0834], ["Mn", "1a", 0.8947, 0.1088, 0.5772], ["H", "1a", 0.0165, 0.6363, 0.7595], ["H", "1a", 0.7956, 0.5593, 0.3802], ["H", "1a", 0.8312, 0.471, 0.8581], ["H", "1a", 0.9795, 0.7462, 0.2975], ["P", "1a", 0.3236, 0.1899, 0.3357], ["P", "1a", 0.4806, 0.0534, 0.8261], ["O", "1a", 0.012, 0.4992, 0.8216], ["O", "1a", 0.1486, 0.9767, 0.7633], ["O", "1a", 0.1977, 0.2545, 0.5023], ["O", "1a", 0.215, 0.8986, 0.221], ["O", "1a", 0.2316, 0.3402, 0.1942], ["O", "1a", 0.5815, 0.3475, 0.9157], ["O", "1a", 0.5887, 0.9652, 0.6518], ["O", "1a", 0.5951, 0.9089, 0.9674], ["O", "1a", 0.6515, 0.2626, 0.4168], ["O", "1a", 0.81, 0.7207, 0.3429]], "relaxed_in": "r²SCAN+U (U = 1.7 eV on Mn)", "starting_structure": "a calculated one from the Materials Project"}, "ground_state": {"method": "r²SCAN+U", "program": "our DFT code", "energy_above_hull_meV_per_atom": 19, "magnetic_order": "antiferromagnetic"}, "run_times": {"this_property": ["Our DFT code, r²SCAN+U single point with Bader charges (38 atoms, 120 k-points, spin-polarised): 3.5 min on 16 vCPUs (Intel Xeon)."]}}